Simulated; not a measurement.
{"formula": "Ca2ZnSn2", "space_group": "C2/m", "property": "Bader charges", "method": {"name": "r²SCAN, with Bader's analysis of the density", "program": "our DFT code", "known_error": "In our tests on over 100 crystals, our DFT code's and VASP's mean charges of an element differed by 0.01 e in the median, and by about 0.3 e at most, in perchlorates, where our DFT code's match a calculation with all the electrons."}, "notes": ["Sites are numbered by element in the order of the structure's list, and are given only where an element's atoms differ by 0.05 e or more.", "A Bader charge is not an oxidation state: in a salt it's usually smaller, and in an alloy it also counts how the atoms share the space.", "Our own script averages the atoms' charges, and gives any maximum of the density on a bond between two like atoms of a non-metal or metalloid to those atoms.", "Electrons between the atoms, as in an electride, count as an atom's unless the density has a maximum there.", "The values leave out spin–orbit coupling."], "values": {"mean_charges_e": {"Ca": 1.36, "Zn": -0.29, "Sn": -1.22}, "charges_of_unlike_sites_e": {"Sn1": -0.93, "Sn2": -1.51}, "mean_basin_volumes_Å3": {"Ca": 15.8, "Zn": 21.9, "Sn": 39.4}}, "structure": {"cell": {"a": 11.258, "b": 4.773, "c": 11.161, "beta": 118.15}, "sites": [["Ca", "4i", 0.0122, 0, 0.3331], ["Ca", "4i", 0.18, 0, 0.1031], ["Zn", "4i", 0.2827, 0, 0.6502], ["Sn", "4i", 0.3535, 0, 0.4366], ["Sn", "4i", 0.4771, 0, 0.1199]], "relaxed_in": "r²SCAN", "starting_structure": "a calculated one from the Alexandria database"}, "ground_state": {"method": "r²SCAN", "program": "our DFT code", "energy_above_hull_meV_per_atom": 34, "magnetic_order": "none"}, "run_times": {"this_property": ["Our DFT code, r²SCAN single point with Bader charges (10 atoms, 450 k-points): 10 s on 16 vCPUs (AMD EPYC)."]}}